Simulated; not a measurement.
{"formula": "Ta3W", "space_group": "P4/mmm", "property": "phonon spectrum", "method": {"name": "harmonic phonons by finite displacements in r²SCAN", "program": "The DFT code for the forces and phonopy 4.13 for the dynamical matrices, with our own scripts for the force constants, their interpolation and the sums", "known_error": "In our tests on crystals that r²SCAN makes metals without moments, the entropy at 298 K was typically 2% from the measured one and at worst 13% too low (13 crystals), the highest optical frequency at Γ, without any longitudinal shift, typically 4% and at worst 14% (14), and the zone's boundary wasn't tested. Those tests had phonopy's usual interpolation, and not this one, which hasn't been tested against measurement. It's least sure for the softest sound waves, which it can make too stiff or too soft, and so for the displacements, above all in layers, chains or molecules."}, "notes": ["The force constants are from frozen waves at 7 distinct wavevectors, on a superlattice that is at least 11 Å across.", "The electrons are smeared by 0.15 eV, which weakens any anomaly that comes from the Fermi surface.", "The sums over the modes are given whether or not the crystal survives to each temperature, and leave out anharmonicity, thermal expansion and the electrons' part.", "The k-points can move a metal's low modes far: in our tests a denser mesh raised one by half in one metal, and made a large imaginary one real in another.", "An instability that the Fermi surface causes between the calculated wavevectors could be missed, as could a weak one to a uniform strain.", "The Debye temperature is that of a Debye spectrum with the same mean frequency, and can lie far from the usual one, which rests on the sound waves.", "The values leave out spin–orbit coupling."], "caution": "The crystal's structure or ground state is in some doubt; see the notes after the results.", "values": {"has_imaginary_modes": false, "highest_frequency_cm-1": 187, "optical_frequencies_at_gamma_cm-1": [119, 119, 154, 158, 167, 167, 180, 187, 187], "frequencies_at_zone_boundary_cm-1": {"X": [75, 78, 82, 82, 119, 123, 125, 142, 161, 161, 169, 178], "M": [99, 110, 110, 114, 114, 114, 114, 125, 160, 160, 164, 172], "R": [106, 114, 116, 117, 121, 121, 130, 136, 167, 167, 180, 181], "A": [106, 118, 118, 123, 146, 156, 156, 162, 165, 174, 174, 181], "Z": [109, 109, 114, 114, 144, 148, 148, 154, 157, 157, 160, 166]}, "dispersion_cm-1": {"(ζ, 0, 0)": {"ζ = 0": [0, 0, 0, 119, 119, 154, 158, 167, 167, 180, 187, 187], "ζ = 1/8*": [12, 19, 34, 116, 118, 150, 157, 164, 166, 177, 182, 186], "ζ = 1/4*": [30, 39, 67, 106, 116, 134, 156, 157, 164, 170, 173, 183], "ζ = 3/8*": [55, 58, 93, 97, 110, 117, 142, 153, 160, 162, 170, 180], "ζ = 1/2": [75, 78, 82, 82, 119, 123, 125, 142, 161, 161, 169, 178]}, "(ζ, ζ, 0)": {"ζ = 0": [0, 0, 0, 119, 119, 154, 158, 167, 167, 180, 187, 187], "ζ = 1/8*": [17, 18, 53, 114, 115, 148, 153, 163, 164, 175, 181, 183], "ζ = 1/4*": [44, 45, 103, 107, 108, 134, 138, 156, 161, 162, 171, 173], "ζ = 3/8*": [78, 78, 107, 109, 118, 121, 141, 143, 145, 161, 163, 172], "ζ = 1/2": [99, 110, 110, 114, 114, 114, 114, 125, 160, 160, 164, 172]}, "(0, 0, ζ)": {"ζ = 0": [0, 0, 0, 119, 119, 154, 158, 167, 167, 180, 187, 187], "ζ = 1/8*": [17, 17, 52, 119, 119, 151, 155, 165, 165, 171, 185, 185], "ζ = 1/4*": [45, 45, 102, 122, 122, 144, 147, 157, 157, 165, 178, 178], "ζ = 3/8*": [78, 78, 132, 132, 140, 142, 142, 143, 150, 167, 168, 168], "ζ = 1/2": [109, 109, 114, 114, 144, 148, 148, 154, 157, 157, 160, 166]}}, "density_of_states": {"bin_width_cm-1": 10, "percent_of_modes": [0, 0, 0, 1, 1, 1, 2, 3, 4, 5, 8, 10, 11, 7, 9, 11, 14, 12, 2]}, "mean_frequency_cm-1": 132, "mean_frequency_by_element_cm-1": {"Ta": 132, "W": 132}, "debye_temperature_of_the_mean_frequency_K": 253, "widest_gap_cm-1": 0, "zero_point_energy_meV_per_atom": 24.6, "vibrational_free_energy_meV_per_atom": {"50 K": 24, "100 K": 19, "200 K": -3, "298 K": -37, "600 K": -185, "1000 K": -441}, "vibrational_entropy_J_per_K_mol_atoms": {"50 K": 4.0, "100 K": 13.7, "200 K": 28.4, "298 K": 37.8, "600 K": 54.9, "1000 K": 67.6}, "isochoric_heat_capacity_J_per_K_mol_atoms": {"50 K": 9.0, "100 K": 18.5, "200 K": 23.0, "298 K": 24.1, "600 K": 24.7, "1000 K": 24.9}, "isochoric_specific_heat_at_298_K_J_per_g_K": 0.132, "mean_on_site_force_constant_N_per_m": {"Ta": 200, "W": 200}, "rms_displacement_along_one_axis_at_298_K_Å": {"Ta": 0.065, "W": 0.063}, "rms_displacement_along_one_axis_at_0_K_Å": {"Ta": 0.028, "W": 0.028}, "rms_displacement_by_axis_at_298_K_Å": {"Ta": {"c": 0.065, "perpendicular to c": 0.065}, "W": {"c": 0.062, "perpendicular to c": 0.064}}}, "structure": {"cell": {"a": 4.615, "c": 3.265}, "sites": [["Ta", "1a", 0, 0, 0], ["Ta", "2e", 0, 0.5, 0.5], ["W", "1c", 0.5, 0.5, 0]], "relaxed_in": "r²SCAN", "starting_structure": "a calculated one from the Alexandria database"}, "ground_state": {"method": "r²SCAN", "program": "dft", "energy_above_hull_meV_per_atom": 28, "magnetic_order": "none"}, "notes_on_the_results": {"notes": ["For the interpolation, each force constant is shared among its pair's periodic images, with weights that fall as the seventh power of their distance, and the shares are then adjusted to meet Born and Huang's conditions of rotational invariance and zero stress. That leaves the modes at the superlattice's own wavevectors as they were calculated.", "The zone's boundary is listed only where a wave doubles the cell. The softest mode there has 50% of its kinetic energy on Ta and 50% on W, and moves the atoms mostly perpendicular to c.", "The spectrum has no gap wider than 6 cm⁻¹.", "The dispersion's lines are in the reciprocal axes of the conventional cell, and run from Γ up to the wave that doubles the primitive cell. A point with * is interpolated, which is least sure for the lowest branches, and can make a real mode imaginary, or an imaginary one real.", "The remaining notes are on the crystal's structure and ground state.", "The crystal lies 28 meV per atom above another structure of this formula, one from Alexandria in space group Immm."]}, "run_times": {"this_property": ["r²SCAN single point (4 atoms, 2,000 k-points): 15 s on 4 vCPUs (Intel Xeon).", "r²SCAN single point, 20 runs: from 10 s (4 atoms, 2,000 k-points) to 2.2 min (16 atoms, 500 k-points) on 16 vCPUs, summing to 16 min.", "phonopy, phonon spectrum and thermal properties from given force constants (4 atoms): 1 s on 4 vCPUs (Intel Xeon).", "phonopy, phonon spectrum and thermal properties from given force constants (4 atoms): 1 s on 1 vCPU (Intel Xeon).", "phonopy, phonon density of states from given force constants (4 atoms): 1 s on 1 vCPU (Intel Xeon).", "phonopy, phonon dispersion from given force constants (4 atoms): 1 s on 1 vCPU (Intel Xeon).", "Together these used 4.4 vCPU-hours."]}}